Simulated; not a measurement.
{"title": "GeH₃SiH₃(g) + H* → SiH₃* + GeH₄(g), at a surface Si atom on H-covered Si(110)", "sort": "exchange with a surface group", "process": "epitaxy on Si from the vapour, or its doping, pretreatment or contamination", "equation": "GeH₃SiH₃(g) + H* → SiH₃* + GeH₄(g)", "surface": "H-covered Si(110): unreconstructed. Each dangling bond bears H. The site is a surface Si atom. In the equation, * marks a group on the surface.", "molecules": ["germylsilane"], "series": [{"series": "exchange with a surface group, as the reaction changes (crystal: Si; face: (110); cover of the other sites: H; at a surface Si atom)", "what_changes": "the reaction", "here": "GeH₃SiH₃(g) + H* → SiH₃* + GeH₄(g)"}, {"series": "exchange with a surface group, as the face changes (reaction: GeH₃SiH₃(g) + H* → SiH₃* + GeH₄(g); crystal: Si; cover of the other sites: H; at a surface Si atom)", "what_changes": "the face", "here": "(110)"}, {"series": "exchange with a surface group, as the crystal changes (reaction: GeH₃SiH₃(g) + H* → SiH₃* + GeH₄(g); face: (110); cover of the other sites: H)", "what_changes": "the crystal", "here": "Si, at a surface Si atom"}], "method": {"slab": "The slab has 5 atomic layers, and was built at the bulk's r²SCAN+rVV10 lattice constants. Its lowest layer is held, as is the underside's ending of H. The top's reconstruction and cover were chosen, and weren't tested against others. For this record DFT relaxed all but the 24 held atoms of the slab's 84 (Si₆₀H₂₄), in a periodic cell of 11.53 by 10.87 Å at 90° (1.25 nm²) that is 27.5 Å high. Any DFT that went into making the slab beforehand, as for its lattice constants, was done in our DFT code, another plane-wave PAW code.", "dft": "Plane-wave PAW DFT in VASP 6.6.1, with a cutoff of 500 eV, a 2×2 mesh of k-points shifted from Γ by 0.5 and 0.5 of a step, Gaussian smearing of 0.02 eV and a dipole correction. Each gas is one molecule in a box, at the same cutoff. The PAW datasets are VASP's Ge_d, H_GW and Si, whose projectors are applied in real space on slabs. Structures were converged on r²SCAN+rVV10's own forces, to 0.03 eV/Å unless a doubt says otherwise, by our optimiser, in which a learned potential only chooses the next point. Each energy is then a single point from a fresh start, with its total moment held at a whole number. Where a closed shell on a slab had orbitals that polarise easily, or a narrow gap, a start with opposed moments was tried too, and a triplet if that won, if the gap was narrow or, in r²SCAN+rVV10, if one atom had filled and empty levels close together. A molecule with a small gap was tried at other total moments. Other methods began from r²SCAN+rVV10's moments, and on a slab kept an open shell's total. The lowest state is given, and that search can miss a lower one. The values in HSE06-D3(BJ), rev-vdW-DF2 and RPBE are such single points on r²SCAN+rVV10's structures, and not those methods' own minima or saddles. RPBE has no dispersion term, so can put a state that dispersion binds, as it does a large adsorbed molecule, far too high. Short launches in RPBE start each run, seed its spins, and print the charges of r²SCAN+rVV10's orbitals, which they then hold still. Their energies and forces, of which VASP can warn, aren't used.", "search": "Paths were searched with the potential PET-MAD (PET-MAD-S 1.6, learned from r²SCAN without spin), with D3(BJ) added. From 2 choices of reacting atoms it relaxed 112 poses with the bonds half made, tried to climb from 16 of them to saddles, and drove the bonds from 10 other starts, and found 16 paths, repeats included. The choices were of these sorts: the two bonds swap partners; the molecule's Si atom gives one of its own H atoms to the leaving group, and takes the surface's. One of the lowest paths was then tried in DFT. Each saddle has a negative curvature in DFT, and was followed down on both sides. A lower path, or another reaction altogether, may exist. Any barrier between the gas and the path's start wasn't searched for in DFT.", "clusters": "A value “on a cluster” is the slab's in HSE06-D3(BJ), plus the named method's less HSE06-D3(BJ)'s on H16GeSi5, which is cut from each structure around the reacting atoms, with H on its 7 cut bonds. A gas is its own cluster. Those runs are PySCF's, all-electron and scalar-relativistic (X2C), with density fitting and no counterpoise correction. The functionals are in x2c-TZVPPall with added diffuse functions, and the VV10 and rVV10 terms are evaluated on densities that were converged without them. CCSD(T) is on restricted Hartree–Fock orbitals in x2c-TZVPPall, with a frozen core, and without the empty natural orbitals that MP2 and HSE06 hardly fill. MP2 adds those orbitals and the step to x2c-QZVPPall with diffuse functions, without extrapolating. Whatever the cluster leaves out, such as most of a molecule's binding by dispersion, stays the hybrid's. As a test of the cut, the change from r²SCAN+rVV10 to HSE06-D3(BJ) in the barrier differs by 0.03 eV between cluster and slab, or 2% of that value. In six other cases, ωB97M-V's values on a cluster lay a mean 0.07 eV (6%) from its values on the whole slab in our DFT code, mostly binding more, and 0.19 eV (25%) for one adsorption.", "zero_point_terms": "They are harmonic, from the vibrations of 15 atoms at and around the reacting bonds, with all the others held. Each is for r²SCAN+rVV10's own states, and needn't suit a method whose value is between others. DFT's are from central differences of 0.03 Å, which soften the turning of an X–H, so that a free H₂'s or HF's reads up to about 200i cm⁻¹. "}, "known_errors": ["This sort of step hasn't been checked against measurements. Where 17 of our saddles' energies from the gas were set against experiments, mostly for small molecules on silicon and metals, r²SCAN+rVV10 was off by 0.38 eV on average (70% of their mean size), and too low in 16. On the same structures the error was 0.30 eV (55%) in rev-vdW-DF2, 0.28 eV (51%) in RPBE. These checks, and any counts of repeated searches, are from calculations in our DFT code, another code. On our DFT code's structures for 81 cases, VASP's barriers and energies differed from that code's by a mean 0.016 eV in r²SCAN+rVV10 (1.4% of their mean size), by 0.009 eV or less in HSE06-D3(BJ) and RPBE (under 1%), and by 0.031 eV in rev-vdW-DF2 (3%). In the 38 quickest of 64 cases that were repeated whole, r²SCAN+rVV10's values differed by a median 0.013 eV (1%). But three of those searches ended with another path or site, and had values up to fourfold, or 1.5 eV, apart.", "In 94 random steps of this kind, a second search with two to four times the tries found a path more than 0.1 eV lower, or one with no barrier, in 6, where barriers averaged 1.0 eV. Six slower ones hadn't ended, and neither search can find a mechanism that wasn't among its routes.", "In our DFT code, a finer k-mesh moved barriers and reaction energies by under 0.01 eV on average (under 1%), and by 0.17 eV at most.", "Energies are electronic ones, extrapolated to no smearing, with no zero-point, thermal or entropy terms and no spin–orbit coupling. They hold for this slab and coverage, and the slab's size wasn't varied for this case."], "reacting_bonds": {"site_and_mechanism": "the molecule's Si atom gives one of its own H atoms to the leaving group, and takes the surface's", "bonds_to_form": ["Si86–Si5", "Si86–H83", "H87–Ge85"], "bonds_to_break": ["Si86–Ge85", "Si86–H87", "Si5–H83"]}, "outcome": "One saddle was found on the path.", "values": [{"quantity": "barrier", "definition": "The energy of the saddle less that of the path's start.", "eV": {"r²SCAN+rVV10": 1.97, "CCSD(T) on a cluster": 2.13, "HSE06-D3(BJ)": 1.96, "rev-vdW-DF2": 1.81, "RPBE": 1.8, "ωB97M-V on a cluster": 2.01}, "agreement": "The slab's 3 methods with dispersion span 0.16 eV, or 8% of r²SCAN+rVV10's value.", "zero_point_term_to_add_eV": {"r²SCAN+rVV10": -0.05}}, {"quantity": "saddle's energy from the gas", "definition": "The energy of the saddle less that of the reactants apart. It's negative where the saddle lies below the gas's level.", "eV": {"r²SCAN+rVV10": 1.73, "CCSD(T) on a cluster": 1.8, "HSE06-D3(BJ)": 1.61, "rev-vdW-DF2": 1.55, "RPBE": 1.94, "ωB97M-V on a cluster": 1.69}, "agreement": "The slab's 3 methods with dispersion agree on the sign, and span 0.18 eV, or 10% of r²SCAN+rVV10's value. RPBE, without dispersion, has the same sign as r²SCAN+rVV10.", "zero_point_term_to_add_eV": {"r²SCAN+rVV10": -0.04}}, {"quantity": "reverse barrier", "definition": "The energy of the saddle less that of the path's end.", "eV": {"r²SCAN+rVV10": 1.93, "CCSD(T) on a cluster": 2.13, "HSE06-D3(BJ)": 2.01, "rev-vdW-DF2": 1.82, "RPBE": 1.66, "ωB97M-V on a cluster": 2.0}, "agreement": "The slab's 3 methods with dispersion span 0.19 eV, or 10% of r²SCAN+rVV10's value.", "zero_point_term_to_add_eV": {"r²SCAN+rVV10": -0.04}}, {"quantity": "largest rise", "definition": "Each method's own largest rise from one state to a later one, between the reactants and the products, among the states that it calculated. In r²SCAN+rVV10 it's from the path's start to the saddle.", "eV": {"r²SCAN+rVV10": 1.97, "CCSD(T) on a cluster": 2.13, "HSE06-D3(BJ)": 1.96, "rev-vdW-DF2": 1.81, "RPBE": 1.94, "ωB97M-V on a cluster": 2.01}, "agreement": "The slab's 3 methods with dispersion span 0.16 eV, or 8% of r²SCAN+rVV10's value.", "zero_point_term_to_add_eV": {"r²SCAN+rVV10": -0.05}}, {"quantity": "adsorption energy", "definition": "The energy of the path's start less that of the reactants apart. It's negative where the gas binds, before it reacts. Only places near the reacting sites were searched.", "eV": {"r²SCAN+rVV10": -0.24, "CCSD(T) on a cluster": -0.32, "HSE06-D3(BJ)": -0.35, "rev-vdW-DF2": -0.26, "RPBE": 0.14, "ωB97M-V on a cluster": -0.32}, "agreement": "The slab's 3 methods with dispersion agree on the sign, and span 0.11 eV, or 46% of r²SCAN+rVV10's value. RPBE, without dispersion, has the opposite sign to r²SCAN+rVV10.", "zero_point_term_to_add_eV": {"r²SCAN+rVV10": 0.01}}, {"quantity": "reaction energy", "definition": "The energy of the products apart less that of the reactants apart. It's negative where the step releases energy. The surface after was relaxed from this path's end, and may not be in its lowest form.", "eV": {"r²SCAN+rVV10": -0.05, "CCSD(T) on a cluster": -0.14, "HSE06-D3(BJ)": -0.18, "rev-vdW-DF2": -0.1, "RPBE": 0.21, "ωB97M-V on a cluster": -0.11}, "agreement": "The slab's 3 methods with dispersion agree on the sign, and span 0.13 eV. RPBE, without dispersion, has the opposite sign to r²SCAN+rVV10.", "zero_point_term_to_add_eV": {"r²SCAN+rVV10": -0.01}}, {"quantity": "reaction energy before anything leaves", "definition": "The energy of the path's end less that of the reactants apart.", "eV": {"r²SCAN+rVV10": -0.2, "CCSD(T) on a cluster": -0.32, "HSE06-D3(BJ)": -0.4, "rev-vdW-DF2": -0.27, "RPBE": 0.28, "ωB97M-V on a cluster": -0.31}, "agreement": "The slab's 3 methods with dispersion agree on the sign, and span 0.20 eV, or 100% of r²SCAN+rVV10's value. RPBE, without dispersion, has the opposite sign to r²SCAN+rVV10.", "zero_point_term_to_add_eV": {"r²SCAN+rVV10": 0.01}}, {"quantity": "desorption energy of what leaves", "definition": "The energy of the products apart less that of the path's end. It includes the surface's relaxation afterwards, and no barrier to it was searched for.", "eV": {"r²SCAN+rVV10": 0.15, "CCSD(T) on a cluster": 0.18, "HSE06-D3(BJ)": 0.22, "rev-vdW-DF2": 0.17, "RPBE": -0.07, "ωB97M-V on a cluster": 0.2}, "agreement": "The slab's 3 methods with dispersion agree on the sign, and span 0.07 eV, or 47% of r²SCAN+rVV10's value. RPBE, without dispersion, has the opposite sign to r²SCAN+rVV10.", "zero_point_term_to_add_eV": {"r²SCAN+rVV10": -0.02}}], "rate_constants": {"about": "log₁₀ of rates in s⁻¹ over one saddle at one site, by harmonic transition-state theory. Each takes its method's energies, and r²SCAN+rVV10's quantum vibrations of the atoms that the zero-point terms cover, with those under 50 cm⁻¹ raised to that. The spread is that of the methods with dispersion. It isn't the whole error, since tunnelling, other paths, anharmonic motion and the other atoms' entropy are left out. None is given where a barrier is too low for the theory, or from a molecule that the method binds by under 3kT. They haven't been checked against measurements, and aren't rates of growth or etching.", "tables": [{"of": "From the gas over the saddle. It's for a free site and an ideal gas at 1 Torr, and holds while adsorbed molecules mostly desorb again. None is given where they would mostly fill the site.", "rates": [{"celsius": 400, "log10_per_second": {"r²SCAN+rVV10": -10.7, "CCSD(T) on a cluster": -11.2, "HSE06-D3(BJ)": -9.8, "rev-vdW-DF2": -9.3, "RPBE": -12.2, "ωB97M-V on a cluster": -10.3}, "spread_in_decades": 1.9}, {"celsius": 600, "log10_per_second": {"r²SCAN+rVV10": -7.5, "CCSD(T) on a cluster": -7.9, "HSE06-D3(BJ)": -6.8, "rev-vdW-DF2": -6.5, "RPBE": -8.7, "ωB97M-V on a cluster": -7.3}, "spread_in_decades": 1.4}, {"celsius": 800, "log10_per_second": {"r²SCAN+rVV10": -5.5, "CCSD(T) on a cluster": -5.9, "HSE06-D3(BJ)": -5.0, "rev-vdW-DF2": -4.7, "RPBE": -6.5, "ωB97M-V on a cluster": -5.3}, "spread_in_decades": 1.2}, {"celsius": 1000, "log10_per_second": {"r²SCAN+rVV10": -4.1, "CCSD(T) on a cluster": -4.4, "HSE06-D3(BJ)": -3.6, "rev-vdW-DF2": -3.4, "RPBE": -4.9, "ωB97M-V on a cluster": -4.0}, "spread_in_decades": 1.0}]}, {"of": "From the path's start over the saddle. The molecule can desorb instead, so this doesn't rank gases by how readily they react.", "rates": [{"celsius": 400, "log10_per_second": {"r²SCAN+rVV10": -1.9, "CCSD(T) on a cluster": -3.1, "HSE06-D3(BJ)": -1.9, "rev-vdW-DF2": -0.8, "RPBE": null, "ωB97M-V on a cluster": -2.2}, "spread_in_decades": 2.3}, {"celsius": 600, "log10_per_second": {"r²SCAN+rVV10": null, "CCSD(T) on a cluster": 0.5, "HSE06-D3(BJ)": 1.4, "rev-vdW-DF2": 2.3, "RPBE": null, "ωB97M-V on a cluster": 1.1}}, {"celsius": 800, "log10_per_second": {"r²SCAN+rVV10": null, "CCSD(T) on a cluster": 2.7, "HSE06-D3(BJ)": 3.5, "rev-vdW-DF2": null, "RPBE": null, "ωB97M-V on a cluster": 3.3}}, {"celsius": 1000, "log10_per_second": {"r²SCAN+rVV10": null, "CCSD(T) on a cluster": null, "HSE06-D3(BJ)": 4.9, "rev-vdW-DF2": null, "RPBE": null, "ωB97M-V on a cluster": null}}]}, {"of": "Backwards from the path's end over the saddle. The molecule can desorb instead, so this doesn't rank gases by how readily they react.", "rates": [{"celsius": 400, "log10_per_second": {"r²SCAN+rVV10": null, "CCSD(T) on a cluster": null, "HSE06-D3(BJ)": -2.9, "rev-vdW-DF2": null, "RPBE": null, "ωB97M-V on a cluster": null}}]}]}, "notes": ["HSE06-D3(BJ)'s exact exchange is on VASP's coarser grid (PRECFOCK = Fast). "], "states": {"about": "All of these are r²SCAN+rVV10's, unless a key names another method. An atom's number is its place in the cell, and a bonded neighbour is any atom within about 1.3 times the sum of the covalent radii, which at a saddle can be a mere contact. Energies count from the surface before the step, with any arriving gas far away. An imaginary wavenumber is from DFT's curvature along a direction that the optimiser's model gave, so its size is roughly a lower limit. Stiff vibrations are the harmonic ones above 1300 cm⁻¹, of the atoms around the reacting bonds alone. A slab's gap and edges are those of the whole thin slab at its k-points, surface states and underside included, so they aren't the material's own. Those points omit Γ, so they can overstate even the slab's gap, and serve only to compare states. Where a molecule has no bound empty level, its LUMO is a state of its box. The dipole is the whole cell's, and is positive where its positive end is on top. Bader's charges are left out where their basins were doubtful, and on a slab with covalent bonds between like atoms, where their signs can mislead. Hirshfeld's are on another scale, and are usually several times smaller. ", "in_order": [{"state": "the surface before the step", "is": "a minimum", "lengths_Å": {"Si5–H83": 1.49}, "stiff_vibrations_per_cm": [2144, 2147, 2150], "bonded_neighbours_Å": {"Si5": "H83 1.49, Si2 2.34, Si3 2.34, Si17 2.35", "H83": "Si5 1.49"}, "hirshfeld_charges_e": {"Si5": 0.07, "H83": -0.07}, "gap_eV": {"r²SCAN+rVV10": 2.07, "HSE06-D3(BJ)": 2.51}, "band_edges_from_the_vacuum_eV": {"r²SCAN+rVV10": {"highest_filled": -5.3, "lowest_empty": -3.23}, "HSE06-D3(BJ)": {"highest_filled": -5.53, "lowest_empty": -3.02}}, "dipole_e_Å": 0.0}, {"state": "the arriving gas", "is": "a molecule of GeSiH₆", "lengths_Å": {"H87–Ge85": 3.19, "Si86–Ge85": 2.36, "Si86–H87": 1.48}, "stiff_vibrations_per_cm": [2130, 2144, 2145, 2215, 2228, 2229], "bonded_neighbours_Å": {"Ge85": "H91 1.53, H90 1.53, H92 1.53, Si86 2.36", "Si86": "H88 1.48, H89 1.48, H87 1.48, Ge85 2.36", "H87": "Si86 1.48"}, "hirshfeld_charges_e": {"Ge85": 0.18, "Si86": 0.23, "H87": -0.07}, "homo_lumo_gap_eV": {"r²SCAN+rVV10": 7.08, "HSE06-D3(BJ)": 7.29}}, {"state": "the path's start", "is": "a minimum", "energy_eV": -0.24, "lengths_Å": {"Si86–Si5": 4.73, "Si86–H83": 3.46, "H87–Ge85": 3.18, "Si86–Ge85": 2.37, "Si86–H87": 1.48, "Si5–H83": 1.49}, "bonded_neighbours_Å": {"Si5": "H83 1.49, Si3 2.34, Si2 2.34, Si17 2.35", "H83": "Si5 1.49", "Ge85": "H90 1.53, H92 1.53, H91 1.53, Si86 2.37", "Si86": "H88 1.48, H89 1.48, H87 1.48, Ge85 2.37", "H87": "Si86 1.48"}, "hirshfeld_charges_e": {"Si5": 0.07, "H83": -0.07, "Ge85": 0.17, "Si86": 0.22, "H87": -0.07}, "gap_eV": {"r²SCAN+rVV10": 2.07, "HSE06-D3(BJ)": 2.51}, "dipole_e_Å": 0.0}, {"state": "the saddle", "is": "a saddle", "energy_eV": 1.73, "lengths_Å": {"Si86–Si5": 3.26, "Si86–H83": 2.35, "H87–Ge85": 1.69, "Si86–Ge85": 2.86, "Si86–H87": 1.66, "Si5–H83": 1.51}, "angles_deg": {"Ge85–Si86–Si5": 152, "H87–Si86–Si5": 167, "H83–Si5–Si86": 41, "Ge85–Si86–H83": 136, "H87–Si86–H83": 167, "Si5–H83–Si86": 114, "Si86–Ge85–H87": 31, "Si86–H87–Ge85": 117}, "bonded_neighbours_Å": {"Si5": "H83 1.51, Si3 2.34, Si2 2.34, Si17 2.35", "H83": "Si5 1.51", "Ge85": "H90 1.51, H91 1.52, H92 1.53, H87 1.69, Si86 2.86", "Si86": "H89 1.51, H88 1.52, H87 1.66, Ge85 2.86", "H87": "Si86 1.66, Ge85 1.69"}, "hirshfeld_charges_e": {"Si5": 0.06, "H83": -0.06, "Ge85": 0.3, "Si86": 0.08, "H87": -0.05}, "gap_eV": {"r²SCAN+rVV10": 2.07, "HSE06-D3(BJ)": 2.51}, "dipole_e_Å": 0.21}, {"state": "the path's end", "is": "a minimum", "energy_eV": -0.2, "lengths_Å": {"Si86–Si5": 2.36, "Si86–H83": 1.48, "H87–Ge85": 1.52, "Si86–Ge85": 4.38, "Si86–H87": 3.45, "Si5–H83": 3.28}, "bonded_neighbours_Å": {"Si5": "Si2 2.35, Si3 2.35, Si86 2.36, Si17 2.36", "H83": "Si86 1.48", "Ge85": "H91 1.52, H90 1.52, H92 1.52, H87 1.52", "Si86": "H83 1.48, H89 1.49, H88 1.49, Si5 2.36", "H87": "Ge85 1.52"}, "hirshfeld_charges_e": {"Si5": 0.01, "H83": -0.07, "Ge85": 0.24, "Si86": 0.21, "H87": -0.06}, "gap_eV": {"r²SCAN+rVV10": 2.06, "HSE06-D3(BJ)": 2.49}, "dipole_e_Å": -0.01}, {"state": "the surface after the step", "is": "a minimum", "lengths_Å": {"Si86–Si5": 2.36, "Si86–H83": 1.48, "Si5–H83": 3.28}, "stiff_vibrations_per_cm": [2143, 2145, 2190, 2201, 2242], "bonded_neighbours_Å": {"Si5": "Si3 2.35, Si2 2.35, Si17 2.36, Si86 2.36", "H83": "Si86 1.48", "Si86": "H83 1.48, H89 1.49, H88 1.49, Si5 2.36"}, "hirshfeld_charges_e": {"Si5": 0.01, "H83": -0.07, "Si86": 0.21}, "gap_eV": {"r²SCAN+rVV10": 2.06, "HSE06-D3(BJ)": 2.49}, "band_edges_from_the_vacuum_eV": {"r²SCAN+rVV10": {"highest_filled": -5.32, "lowest_empty": -3.26}, "HSE06-D3(BJ)": {"highest_filled": -5.55, "lowest_empty": -3.06}}, "dipole_e_Å": -0.01}, {"state": "the leaving gas", "is": "a molecule of GeH₄", "lengths_Å": {"H87–Ge85": 1.52}, "stiff_vibrations_per_cm": [2156, 2171, 2174, 2175], "bonded_neighbours_Å": {"Ge85": "H92 1.52, H87 1.52, H90 1.52, H91 1.52", "H87": "Ge85 1.52"}, "hirshfeld_charges_e": {"Ge85": 0.25, "H87": -0.06}, "homo_lumo_gap_eV": {"r²SCAN+rVV10": 8.42, "HSE06-D3(BJ)": 8.66}}]}, "structures": {"about": "Positions in Å of the reacting groups and the atoms that hold them, with the vacuum along +z. The slab is periodic in its plane, so two bonded atoms may be printed a cell apart. The minima and saddles are r²SCAN+rVV10's.", "the path's start": "Si2 3.85 1.39 14.88; Si3 7.69 1.37 14.87; Si5 5.78 2.72 14.86; Si17 5.77 4.08 12.95; H83 5.80 3.61 16.07; Ge85 2.03 5.76 18.98; Si86 3.99 4.42 18.90; H87 4.16 3.73 20.20; H88 3.87 3.41 17.82; H89 5.18 5.27 18.64; H90 1.99 6.78 17.84; H91 0.78 4.89 18.87; H92 1.96 6.52 20.30", "the saddle": "Si2 3.84 1.37 14.88; Si3 7.69 1.36 14.88; Si5 5.77 2.70 14.85; Si17 5.77 4.07 12.95; H83 5.77 3.66 16.01; Ge85 4.21 3.26 20.56; Si86 5.54 2.64 18.11; H87 5.27 2.26 19.70; H88 4.09 3.02 17.87; H89 6.04 4.03 18.43; H90 3.95 4.71 20.21; H91 2.94 2.43 20.59; H92 4.95 3.16 21.90", "the path's end": "Si2 3.84 1.35 14.85; Si3 7.68 1.35 14.85; Si5 5.77 2.70 14.91; Si17 5.77 4.09 13.01; H83 5.76 5.12 17.13; Ge85 5.03 -0.20 19.05; Si86 5.77 3.64 17.07; H87 5.90 0.29 17.89; H88 4.56 3.14 17.79; H89 6.98 3.15 17.79; H90 5.39 0.56 20.31; H91 3.56 0.03 18.71; H92 5.27 -1.69 19.26"}, "run_times": ["relaxations with the learned potential PET-MAD and D3(BJ) (84 atoms): 26 s on 8 vCPUs (AMD EPYC).", "search for the step's paths with the learned potential PET-MAD and D3(BJ) (92 atoms): 3,001 s on 16 vCPUs (AMD EPYC).", "single points of a molecule or a capped cluster in HSE06-D3(BJ), ωB97M-V, r²SCAN+rVV10, in a triple-zeta basis, in PySCF, 7 runs (5 to 22 atoms): 18 to 163 s each on 8 vCPUs (AMD EPYC).", "CCSD(T) of a molecule or a capped cluster in a triple-zeta basis, with MP2 in a quadruple-zeta one, in PySCF, 4 runs (5 to 17 atoms): 13 to 110 s each on 8 vCPUs (AMD EPYC).", "CCSD(T) of a molecule or a capped cluster in a triple-zeta basis, with MP2 in a quadruple-zeta one, in PySCF, 3 runs (22 atoms): 271 to 413 s each on 16 vCPUs (AMD EPYC, Intel Xeon)."]}